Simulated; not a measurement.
{"material": "amorphous Al₄₇Si₃₅Ti₁₁Ba₇ oxide", "nominal_atomic_percent": {"Al": 17.44, "Ba": 2.6, "O": 62.89, "Si": 12.99, "Ti": 4.08}, "how_its_cells_were_made": "The learned potential PET-MAD-S 1.6 cooled 6 melts of about 100 atoms (starting temperature 4000 to 4200 K) at 88 to 92 K/ps, with its pressure corrected to DFT's, to 45% of their starting temperature, and then to 300 K in a few ps. VASP, in r²SCAN+rVV10 without spin, then relaxed each glass's atoms and volume at 0 K. Springs kept the hot anions from pairing. So fast a quench leaves more disorder than a real glass has, and the composition may really crystallise or unmix.", "cells": 6, "density": {"method": "The volume that VASP's r²SCAN+rVV10 gave after the learned potential's quench.", "known_error": "It was 4% from the measured density (root mean square) in 45 oxide glasses and dense films.", "g_per_cm3": 3.05}, "thermal_conductivity": {"method": "Calculated by the harmonic theory of Allen and Feldman, in r²SCAN+rVV10 without spin, by our plane-wave PAW DFT code. That relaxed each cell's atoms again at its volume, to 0.003 eV/Å, and found its force constants by perturbation theory, at 500 eV and Γ. They were interpolated to 4×4×4 wavevectors, with the long-ranged forces of the Born charges. A mode's diffusivity sums its couplings to the others by the heat flux, and we gave that sum's delta function a Gaussian's standard deviation of 1.4 to 1.5 meV, which is four spacings of the lower half of the modes. The modes have Bose–Einstein statistics, and the structure is frozen at every temperature. Anharmonicity, the long free paths of sound waves, any electrons' heat and a film's interfaces are left out.", "known_error": "It usually reads low, and it failed its check on films. For about 55 bulk oxide glasses at room temperature, it gave a median 0.8 of the measured value, and 0.65 to 1.1 for eight in ten. About a quarter of those were measured as diffusivities, which we multiplied by our own heat capacities. For 19 oxide and nitride films the median was 0.8 too, but that range was 0.5 to 1.6, and it predicted the changes between one laboratory's films no better than assuming none. In–Zn and In–Ga–Zn oxides read 0.45 to 0.75, and no oxide of Hf or Zr could be checked. Other temperatures are nearly unchecked, and the cold values can be much lower still, as Si₃N₄'s was at 100 K.", "numerical_tests": "In tests on three to fourteen oxide cells each, other k-points, a higher cutoff or HSE06 moved the value at 300 K by under 2%. Twice the atoms moved Al₂O₃'s by 2%, and SiO₂'s by −1 ± 8%. VASP's force constants, with our own sum, agreed within 3% in two cells.", "cautions": ["Some of these results are doubtful; see the notes after them."], "at_300_k_w_per_m_k": 0.94, "its_standard_error_over_the_cells": 0.03, "by_cell_at_300_k_w_per_m_k": {"1": 0.888, "2": 0.959, "3": 0.959, "4": 1.09, "5": 0.863, "6": 0.883}, "thermal_diffusivity_at_300_k_mm2_per_s": 0.461, "by_temperature_w_per_m_k": {"100 K": 0.434, "150 K": 0.627, "200 K": 0.765, "250 K": 0.866, "300 K": 0.94, "400 K": 1.04, "500 K": 1.1, "600 K": 1.14}, "notes_on_the_results": {"cautions": ["In cells 1 and 2, some interpolated modes away from Γ are imaginary, and are left out.", "In cell 2, halving or doubling the Gaussian changes the value at 100 K by 11%."]}}, "minimum_thermal_conductivity": {"method": "Cahill and Pohl's formula, for comparison, with the speeds of sound from Voigt's averages of VASP's r²SCAN+rVV10 elastic constants. For those a learned potential proposed how the ions follow a strain.", "known_error": "For about 75 oxides and nitrides, the value at 300 K was a median 1.0 times the measured one, and 0.7 to 1.6 for eight in ten. Such cells' Young's moduli average about a fifth under the measured ones, so the speeds are probably a tenth low.", "longitudinal_and_transverse_speeds_km_per_s": [6.03, 3.43], "at_300_k_w_per_m_k": 1.1, "at_high_temperature_w_per_m_k": 1.3}, "thermodynamics": {"method": "Our harmonic sums over the same r²SCAN+rVV10 modes of our DFT code, at constant volume.", "known_error": "They weren't checked against measurements. They leave out anharmonicity, expansion, the glass transition and the configurational entropy.", "heat_capacity_j_per_g_k": {"100 K": 0.238, "150 K": 0.377, "200 K": 0.494, "250 K": 0.59, "300 K": 0.668, "400 K": 0.781, "500 K": 0.853, "600 K": 0.9}, "vibrational_entropy_at_300_k_j_per_k_and_mole_of_atoms": 15.3, "zero_point_energy_mev_per_atom": 91.9}, "vibrations": {"method": "Our sums over the same harmonic r²SCAN+rVV10 modes and Allen–Feldman diffusivities of our DFT code, with the cells pooled. A participation ratio is 1 where all atoms share a mode's energy equally.", "known_error": "They weren't checked against measurements. In four cells of various glasses, VASP's wavenumbers agreed within about 5 cm⁻¹ (root mean square). So small a cell describes the lowest band poorly, and overstates a localised mode's participation ratio.", "columns": ["per cent of the modes", "their mean diffusivity in mm²/s", "per cent of the conductivity at 300 K", "their mean participation ratio at Γ", "per cent of the infrared intensity at Γ, by the Born charges of every cell"], "by_wavenumber_per_cm": {"0 to 100": [6.1, 0.703, 14.3, 0.2, 0.5], "100 to 200": [12.7, 0.627, 25.8, 0.46, 1.4], "200 to 300": [13.9, 0.539, 22.5, 0.47, 3.0], "300 to 400": [13.5, 0.436, 15.8, 0.47, 7.9], "400 to 500": [10.6, 0.349, 8.7, 0.43, 8.7], "500 to 600": [8.4, 0.289, 4.8, 0.36, 8.9], "600 to 700": [8.4, 0.268, 3.6, 0.3, 11.0], "700 to 800": [7.5, 0.227, 2.2, 0.26, 13.4], "800 to 900": [5.1, 0.178, 0.9, 0.14, 14.4], "900 to 1000": [5.0, 0.16, 0.6, 0.13, 11.3], "1000 to 1100": [5.6, 0.187, 0.6, 0.13, 13.1], "1100 to 1200": [2.7, 0.171, 0.2, 0.08, 5.7], "1200 to 1300": [0.2, 0.192, 0.0, 0.05, 0.7]}}, "dielectric_response": {"method": "Perturbation theory in r²SCAN+rVV10 by our DFT code, on a shifted 2×2×2 mesh, with the ions' part from the harmonic modes at Γ. One soft mode can dominate that part in a cell, so these are medians over every cell.", "known_error": "These weren't themselves checked against measurements. In 356 oxide cells both constants were a median 2% above those of a method in VASP, whose static constant erred by about 25% against measured oxides. That one was 1.6 to 1.8 times too high for five of nine films with much La or Zr, and only 0.4 to 0.6 of the four highest measured constants, those of Nb₂O₅, SrTa₂O₆, LaLuO₃ and a bismuth borate.", "electronic_dielectric_constant": 2.74, "static_dielectric_constant": 7.74, "mean_born_charges_e": {"Al": 2.78, "Ba": 2.66, "O": -1.8, "Si": 3.23, "Ti": 3.92}}, "run_times": ["r²SCAN+rVV10 relaxation, perturbation theory with a field and Allen–Feldman sums in our DFT code, 6 runs (97 to 102 atoms): 405 to 461 s each on 16 vCPUs (AMD EPYC)."]}